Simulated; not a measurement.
{"formula": "SnGeS2", "space_group": "Pmc2_1", "property": "spin–orbit splittings at the band edges", "method": {"name": "r²SCAN with spin–orbit coupling", "program": "dft", "known_error": "In our tests on 11 semiconductors with no atom heavier than tellurium, r²SCAN's split-off energies were typically 5% under the measured ones (in Carrier and Wei, arXiv:cond-mat/0403409), while its gaps are usually too narrow, and its spin splittings have had only one test against measurement (Sakano et al., arXiv:1205.3005)."}, "notes": ["The bands, and so the gap, were made self-consistent with spin–orbit coupling, with no atom moved.", "Coordinates of k are in the reciprocal axes of the conventional cell."], "caution": "The crystal's structure or ground state is in some doubt; see the notes after the results.", "structure": {"cell": {"a": 3.777, "b": 4.446, "c": 10.802}, "sites": [["Sn", "2a", 0, 0.1217, 0], ["Ge", "2b", 0.5, 0.3877, 0.2381], ["S", "2a", 0, 0.262, 0.7571], ["S", "2b", 0.5, 0.273, 0.4552]], "relaxed_in": "r²SCAN+rVV10", "starting_structure": "a calculated one from the Open Quantum Materials Database"}, "values": {"r²SCAN_gap_without_the_coupling_eV": 1.08, "r²SCAN_gap_with_the_coupling_eV": 1.06, "valence_top_at": "zone-boundary point k = (0, 0.5, 0)", "conduction_bottom_at": "near k = (0.5, 0.1, 0)", "valence_spin_splitting_meV": 0, "valence_spin_splitting_coefficient_α_eV_Å": 0.05, "conduction_spin_splitting_meV": 18}, "ground_state": {"method": "r²SCAN+rVV10", "program": "dft", "energy_above_hull_meV_per_atom": 20, "magnetic_order": "none"}, "notes_on_the_results": {"notes": ["Without the coupling, neither edge is a threefold level that lies clear of the other bands, so no split-off energy is given.", "Spins at the valence edge: the band's two branches lie within 1 meV of each other. Near the zone-boundary point k = (0, 0.5, 0) they part by 2αk, with a linear coefficient α of 0.05 eV Å across [0 0 1] and next to nothing along it. The spins turn the opposite way to k as k goes round the point, in Dresselhaus's pattern. Their component along any one axis makes up at most 55% of their squared length, with each direction of k weighted by its splitting squared. Rashba's pattern makes up 0% of the spins' squared length, with the same weights.", "Spins at the conduction edge: the band's two branches lie 18 meV apart. The edge lies 0.147 Å⁻¹ from the zone-boundary point k = (0.5, 0, 0), where time reversal makes them meet, and 208 meV lower than the band there. That is more than the splitting, so the edge has been moved by something else, and no linear coefficient describes it. Close to that point the band's branches part by 2αk, with α of 0.29 eV Å along [0 1 0], 0.12 along [1 0 0], and next to nothing at right angles to both, which doesn't count as the edge's.", "The remaining notes are on the crystal's structure and ground state.", "At its size, the gap in r²SCAN+rVV10 is typically 20 to 40% too narrow, by our tests, and can be under half the real one."]}, "run_times": {"this_property": ["r²SCAN single point, 2 runs (8 atoms): 8 s (60 k-points) and 15 s (210 k-points) on 4 vCPUs (AMD EPYC).", "r²SCAN single point with band energies, 3 runs (8 atoms, 60 k-points): from 8 s (bands at 7 k-points) to 18 s (bands at 86 k-points) on 4 vCPUs (AMD EPYC), summing to 37 s.", "r²SCAN+SOC single point with band energies (8 atoms, 60 k-points, with a search for the band edges over many further k-points): 22 s on 16 vCPUs (AMD EPYC).", "Together these used 9.9 vCPU-minutes."]}}